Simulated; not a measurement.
{"formula": "Na4HgP2", "space_group": "R-3m", "property": "electronic permittivity and Born charges", "method": {"name": "HSE06 perturbation theory, with the ions held, on the structure from r²SCAN+rVV10", "program": "dft", "known_error": "In our tests of HSE06 on 19 crystals without moments, the electronic permittivity was typically 2% from the measured one, and at worst 35% too low."}, "notes": ["The indices and the reflectance, at normal incidence, hold well below the gap and above the vibrations, and the polarisability is by Clausius and Mossotti's relation. A single permittivity is a mean over directions, and the single index and the reflectance follow from the mean electronic permittivity. The principal indices are listed lowest first, and the birefringence is their spread.", "Tensors have x along a and y in the plane of a and b, and a Born tensor is that of the atom at its site's listed position, with a row for each direction of the field. An element's sites are numbered in the structure's order.", "The structure's stability wasn't tested in HSE06.", "The values leave out spin–orbit coupling.", "The remaining notes are on the crystal's structure and ground state.", "Without spin–orbit coupling, a narrow gap in r²SCAN+rVV10 of a compound of Sb, Te, Hg or Tl can be too wide as well as too narrow."], "caution": "Some of these results are doubtful; see the notes after them.", "structure": {"cell": {"a": 4.949, "c": 25.442}, "sites": [["Na", "6c", 0, 0, 0.2066], ["Na", "6c", 0, 0, 0.4019], ["Hg", "3a", 0, 0, 0], ["P", "6c", 0, 0, 0.0937]], "relaxed_in": "r²SCAN+rVV10", "starting_structure": "a measured one from the Crystallography Open Database"}, "values": {"electronic_permittivity": 5.18, "refractive_index": 2.28, "principal_refractive_indices": [2.072, 2.072, 2.638], "birefringence": 0.567, "reflectance_below_the_gap": 0.152, "electronic_polarisability_Å3_per_formula_unit": 25.0, "electronic_permittivity_tensor": [[4.29, 0, 0], [0, 4.29, 0], [0, 0, 6.96]], "born_charges_e": [{"site": "Na1", "mean": 1.12, "tensor": [[0.94, 0, 0], [0, 0.94, 0], [0, 0, 1.5]]}, {"site": "Na2", "mean": 0.91, "tensor": [[1.09, 0, 0], [0, 1.09, 0], [0, 0, 0.54]]}, {"site": "Hg", "mean": 0.46, "tensor": [[-0.51, 0, 0], [0, -0.51, 0], [0, 0, 2.39]]}, {"site": "P", "mean": -2.26, "tensor": [[-1.77, 0, 0], [0, -1.77, 0], [0, 0, -3.23]]}]}, "ground_state": {"method": "r²SCAN+rVV10", "program": "dft", "energy_above_hull_meV_per_atom": 0, "magnetic_order": "none"}, "notes_on_the_results": {"notes": ["Those differ slightly, which adds to the error of any difference between the runs, and can by itself fail a check.", "The field's first k-mesh was too coarse, so HSE06's response is from a finer one.", "Where the gap without exact exchange is narrow or closed, as it is here, HSE06's electronic permittivity can be far off."]}, "run_times": {"this_property": ["HSE06 single point (7 atoms, 49 k-points): 8 s on 16 vCPUs (AMD EPYC).", "HSE06 DFPT permittivity and Born charges with their ground state (7 atoms, 49 k-points): 4.9 min on 16 vCPUs (AMD EPYC).", "r²SCAN DFPT permittivity and Born charges with their ground state (7 atoms, 49 k-points): 51 s on 4 vCPUs (AMD EPYC).", "r²SCAN DFPT permittivity and Born charges with their ground state (7 atoms, 196 k-points, further k-points of its own for the field's response): 16 s on 16 vCPUs (AMD EPYC).", "HSE06 DFPT permittivity and Born charges with their ground state (7 atoms, 196 k-points, further k-points of its own for the field's response): 85 s on 32 vCPUs (Intel Xeon).", "Together these used 2.2 vCPU-hours."]}}